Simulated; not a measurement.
{"formula": "Y3Co4B4C3", "space_group": "I4/mmm", "property": "optical response and colour of a metal", "method": {"name": "r²SCAN", "program": "dft", "known_error": "In our tests on 21 metals, its reflectance near 633 nm missed the measured one by 4 percentage points in the median, but by 19 to 28 in copper, TiN and AuAl₂, and in an earlier test by 38 in VN."}, "notes": ["The spectrum is that of independent particles, without local fields or spin–orbit coupling. The free electrons' damping isn't calculated, but taken as 0.1 eV. The transitions between bands are smeared by 0.1 eV, and their lifetimes, which would smooth peaks and dips, are left out.", "A reflectance is a flat surface's at normal incidence, and the colour is that of its mirror reflection in daylight. They and ε are means over polarisations. The film is free-standing and has that mean ε, and the sunlight is AM1.5G. The sphere is far smaller than the wavelength, and a value for a range is a mean over photon energy.", "These are the figures of the magnetic order that is given, and can change much with that order. The plasma energy and colour can be far off if the moments are false.", "The lowest plasmon is taken as the first energy at which ε₁ rises through zero with an ε₂ under 2, or under 5 if that zero is sharp. The strongest peak of energy loss can lie far higher. Over 8 eV ε₁ often grazes zero, so the plasmon can be many eV wide, and another zero could have counted. Its energy hasn't been tested against measurement.", "The remaining notes are on the crystal's structure and ground state.", "r²SCAN puts the magnetic metals Cr, Fe and Co too low in energy beside many of their compounds, so one that has been made can seem unstable, most of all where that element is among its competing phases.", "r²SCAN can give a metal moments that are too large, or that the real one lacks, and can choose the wrong order."], "structure": {"cell": {"a": 3.52, "c": 25.98}, "sites": [["Y", "2a", 0, 0, 0], ["Y", "4e", 0, 0, 0.2986], ["Co", "8g", 0, 0.5, 0.1009], ["B", "4e", 0, 0, 0.1461], ["B", "4e", 0, 0, 0.4424], ["C", "2b", 0, 0, 0.5], ["C", "4e", 0, 0, 0.204]], "relaxed_in": "r²SCAN", "starting_structure": "a calculated one from the Open Quantum Materials Database"}, "values": {"unscreened_plasma_energy_of_free_electrons_eV": 3.34, "least_unscreened_plasma_energy_over_polarisations_eV": 1.87, "polarisation_of_plasmon_and_onset": "across c", "lowest_plasmon_eV": 18.48, "interband_onset_eV": null, "reflectance_percent": {"450 nm": 51, "550 nm": 51, "633 nm": 53, "650 nm": 52}, "permittivity_at_633_nm": {"ε1": 0.26, "ε2": 20}, "interband_ε2": {"0.5 eV": 39, "0.75 eV": 30, "1 eV": 27, "1.25 eV": 28, "1.5 eV": 26, "2 eV": 20, "3 eV": 10, "5 eV": 6.1}, "colour_CIELAB": {"L*": 77, "a*": 1, "b*": 2, "C*": 2}, "sunlight_absorbed_by_an_opaque_piece_percent": 46, "daylight_through_a_10_nm_film_percent": 26, "width_of_hyperbolic_range_eV": 0.0, "absorption_of_a_small_sphere_in_water_um2_per_um3": {"400 to 700 nm": 18, "700 to 1350 nm": 5.7}, "mean_interband_ε2_from_800_to_2500_nm": 29}, "ground_state": {"method": "r²SCAN", "program": "dft", "energy_above_hull_meV_per_atom": 58, "magnetic_order": "antiferromagnetic"}, "notes_on_the_results": {"notes": ["The free electrons' plasma energy is 3.34 eV (3.9 across c and 1.9 along c). The plasmon is given for light polarised across c, where the crystal conducts best. That polarisation's ε₁ first rises through zero at 0.97 eV, but with an ε₂ of 20 that is too damped to count as a plasmon. The lowest zero that is sharp, or has little loss, is the plasmon at 18.48 eV.", "For light polarised across c, the ε₂ of the transitions between bands is already over 1 at 0.3 eV, the lowest energy that is looked at, so no onset is given. A clear window, in which it stays under 1 just above the plasmon, is looked for only where the plasmon lies under 5 eV.", "At 633 nm, by axis, ε is 0.99 + 16i across c and −1.2 + 29i along c. Depending on the polarisation, it reflects 49% across c and 60% along c, a contrast of 11 points.", "The absorption of a small sphere of it in water has no strong, clear peak between 0.5 and 5 eV, but rises to 58 μm² per μm³ by 5 eV. The sphere's plasmon needs ε₁ near −3.5 and a small ε₂.", "From 3.09 eV to 5.68 eV, ε₁ is negative for one polarisation and positive for another, and that is the widest of several such stretches. But to count as hyperbolic it has to be larger in size than ε₂ in both, and no such range is 0.05 eV wide. Within that stretch it comes nearest at 5.12 eV, where ε is 1.8 + 6.1i across c and −1.4 + 5.3i along c."]}, "run_times": {"this_property": ["r²SCAN single point with independent-particle optics (14 atoms, 675 k-points, 152 bands, k·p interpolation between the k-points, spin-polarised): 1.7 min on 16 vCPUs (AMD EPYC)."]}}